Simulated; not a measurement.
{"formula": "Rb3Cu3As2", "space_group": "R-3m", "property": "spin–orbit splittings at the band edges", "method": {"name": "r²SCAN with spin–orbit coupling", "program": "dft", "known_error": "In our tests on 11 semiconductors with no atom heavier than tellurium, r²SCAN's split-off energies were typically 5% under the measured ones (in Carrier and Wei, arXiv:cond-mat/0403409), while its gaps are usually too narrow, and its spin splittings have had only one test against measurement (Sakano et al., arXiv:1205.3005)."}, "notes": ["The bands, and so the gap, were made self-consistent with spin–orbit coupling, with no atom moved.", "The crystal has an inversion, which with time reversal keeps every level twofold, so no band's spins are split.", "Coordinates of k are in the reciprocal axes of the conventional cell.", "The remaining notes are on the crystal's structure and ground state.", "The gap in r²SCAN+rVV10 is typically 20 to 30% too narrow, by our tests."], "values": {"r²SCAN_gap_without_the_coupling_eV": 1.62, "r²SCAN_gap_with_the_coupling_eV": 1.61, "valence_top_at": "zone-boundary point k = (0, 0.5, 1)", "conduction_bottom_at": "zone-boundary point k = (0, 0.5, 1)", "valence_spin_splitting_meV": 0, "valence_spin_splitting_coefficient_α_eV_Å": 0, "conduction_spin_splitting_meV": 0, "conduction_spin_splitting_coefficient_α_eV_Å": 0}, "structure": {"cell": {"a": 5.943, "c": 20.659}, "sites": [["Rb", "3a", 0, 0, 0], ["Rb", "6c", 0, 0, 0.4108], ["Cu", "9d", 0.5, 0, 0.5], ["As", "6c", 0, 0, 0.2429]], "relaxed_in": "r²SCAN+rVV10", "starting_structure": "a calculated one, made by putting other elements into a structure from the Materials Project or the Crystallography Open Database and relaxing it with the learned potential PET-OMat"}, "ground_state": {"method": "r²SCAN+rVV10", "program": "dft", "energy_above_hull_meV_per_atom": 0, "magnetic_order": "none"}, "notes_on_the_results": {"notes": ["Without the coupling, neither edge is a threefold level that lies clear of the other bands, so no split-off energy is given."]}, "run_times": {"this_property": ["r²SCAN single point, 2 runs (8 atoms): 9 s (50 k-points) and 11 s (196 k-points) on 4 vCPUs (Intel Xeon).", "r²SCAN single point with band energies, 2 runs (8 atoms, 50 k-points): 15 s (bands at 36 k-points) and 18 s (bands at 49 k-points) on 4 vCPUs (Intel Xeon).", "r²SCAN+SOC single point with band energies (8 atoms, 50 k-points, with a search for the band edges over many further k-points): 11 s on 16 vCPUs (Intel Xeon).", "Together these used 6.5 vCPU-minutes."]}}